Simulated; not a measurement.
{"reaction": "Hf(OMe)4 + H2S → Hf(OMe)3(SH) + MeOH", "what": "Exchange of OMe in tetramethoxohafnium with H2S, in the gas", "ligands": {"OMe": "methoxo", "SH": "sulfanyl"}, "about": "Each species is calculated as one uncharged molecule in vacuum, in its lowest form found, whatever its form in a real solid, liquid or vapour. Molecules are chosen to fill series, and some have never been made.", "series": ["Exchange of OMe in M(OMe)4 with H2S, in the gas", "Exchange of X in HfX4 with H2S, in the gas", "Exchange of OMe in Hf(OMe)4 with a co-reactant, in the gas"], "method": {"program": "The DFT code, in Gaussian basis sets, with all electrons and scalar relativity (X2C).", "structures": "Shapes, conformers and spins were searched with the learned potential OrbMol-v2. The lowest few of each spin were then relaxed in PBE0-D3(BJ), which also gave the harmonic vibrations. That used x2c-TZVPPall on C and H, and the energies' basis on other atoms.", "energies": "Single points on those structures, each with a search for lower electronic states, in x2c-TZVPPall (quadruple zeta from K on) with added diffuse functions, and with no counterpoise correction. Open shells are unrestricted, and so is a singlet where that lowers it. Each species has the spin that is lowest in ωB97M-V, which is the main method. ωB97M(2) is a double hybrid.", "CCSD(T)": "On restricted Hartree–Fock orbitals, in x2c-TZVPPall, plus MP2's change on going to x2c-QZVPPall with added diffuse functions. Hf to Hg instead have cc-pwCVTZ-PP and cc-pwCVQZ-PP, with core potentials. The valence is correlated, with any shells just under it, and the rest is frozen. It isn't extrapolated to a complete basis.", "thermal_terms": "An ideal gas at 1 bar, of rigid rotors with PBE0-D3(BJ)'s unscaled harmonic vibrations. The entropy of modes under about 100 cm⁻¹ is damped by Grimme's formula. Only one conformer counts, so entropies and free energies of floppy molecules are rough. All the methods share these terms, and the spin–orbit shift.", "charges_and_bond_orders": "Intrinsic charges and spin populations come from the DFT code's own form of intrinsic atomic orbitals, and bond orders are Wiberg–Mayer indices in similar orbitals.", "spin_orbit_coupling": "Its shift is that of self-consistent two-component PBE0, in a triple-zeta basis with spin–orbit core potentials on heavy atoms. A light degenerate radical has its first-order lowering instead, and a free F, Cl or Br atom has its hydride's shift plus that lowering (an atom's from the DFT code's built-in PBE atom)."}, "check_against_measurements": "This reaction counts as unchecked, as the check had too few cases like it. On 30 measured exchange enthalpies (nearly all the mean, per ligand, of replacing all of a centre's halides, methyls or hydrides with HF or water), ωB97M-V is off by a mean of 5 kJ/mol (11%), and passes the marks that were set beforehand.", "check_of_the_search": "Of 139 random reactions that were searched again, with 2.5 times the effort and other random starts, 0 of 263 species and 2 of 32 saddles came out over 4 kJ/mol lower. The largest fall in a barrier was 41 kJ/mol (13%). The reaction enthalpies moved by a mean of 0.1 kJ/mol (0.04%). That leaves out 1 whose repeat hadn't ended.", "products_less_reactants": {"enthalpy_at_298_K_kJ_per_mol": {"ωB97M-V": 34.1, "PBE0-D3(BJ)": 27.2, "r²SCAN-D4": 32.3, "ωB97M(2)": 32.9, "CCSD(T)": 38.5}, "agreement": "The 5 values agree on its sign. They span 11 kJ/mol, or 33% of ωB97M-V's.", "its_parts_kJ_per_mol": {"ωB97M-V electronic energy": 26.0, "spin–orbit shift": -0.3, "PBE0-D3(BJ) zero-point energy": 10.8, "heating to 298 K": -2.4}, "PBE0-D3(BJ)_entropy_at_298_K_J_per_mol_K": 26, "ωB97M-V_Gibbs_energy_at_1_bar_kJ_per_mol": {"298 K": 26, "500 K": 19, "700 K": 11}, "D3(BJ)_dispersion's_part_of_PBE0's_value_kJ_per_mol": -1.2}, "barrier": {"path": "One step, in the reactant's spin, in which one molecule of the co-reactant binds to the centre, and passes a hydrogen to the leaving ligand's donor atom. No other mechanism was searched, and one may be faster. Any complex of the two reactants isn't calculated here. Where a Lewis acid meets a base such as NH3 or H2O, the barrier from their complex can be higher by 100 kJ/mol or more.", "search": "It's the lowest found in 40 tries with the learned potential OrbMol-v2, refined in PBE0-D3(BJ). Only the potential's own saddle, which lies close by, was followed downhill to both sides.", "check_against_measurements": "This kind of step is unchecked, as the check had no such case. A check on 9 measured activation energies (of β-hydride elimination from alkyls of B, Al and Ga, and of the decay of SiH4, Si2H6 and GeH4) missed its marks, as only 5 gave a saddle in PBE0. With ωB97M-V added for such saddles, 9 of the same cases give one, and ωB97M-V is off by a mean of 10 kJ/mol (6.3%), and most on Si2H6, whose saddle lies under its products. Its changes between like molecules are 83% off, and too few are clear for a verdict.", "notes": ["In enthalpy the saddle lies below the separate products, so parting those takes more than this barrier."], "from_the_separate_reactants_to_the_saddle_without_tunnelling": {"enthalpy_at_298_K_kJ_per_mol": {"ωB97M-V": 14.0, "PBE0-D3(BJ)": 2.2, "r²SCAN-D4": -1.4, "ωB97M(2)": 12.8, "CCSD(T)": 15.8}, "agreement": "The 5 values leave its sign open, as at least one is within 4 kJ/mol of zero. They span 17 kJ/mol, or 123% of ωB97M-V's.", "its_parts_kJ_per_mol": {"ωB97M-V electronic energy": 17.4, "spin–orbit shift": 0.0, "PBE0-D3(BJ) zero-point energy": 1.2, "heating to 298 K": -4.5}, "PBE0-D3(BJ)_entropy_at_298_K_J_per_mol_K": -143, "ωB97M-V_Gibbs_energy_at_1_bar_kJ_per_mol": {"298 K": 57, "500 K": 85, "700 K": 112}, "D3(BJ)_dispersion's_part_of_PBE0's_value_kJ_per_mol": -14.7}, "saddle_in_PBE0-D3(BJ)": {"imaginary_wavenumber_cm⁻¹": 780, "breaking": [{"bond": "S–H", "length_Å": 1.566, "order": 0.56}, {"bond": "Hf–O", "length_Å": 2.077, "order": 0.58}], "forming": [{"bond": "O–H", "length_Å": 1.283, "order": 0.33}, {"bond": "Hf–S", "length_Å": 2.883, "order": 0.31}], "moving_hydrogen's_intrinsic_charge_e": 0.24, "centre's_intrinsic_charge_e": 1.54, "atoms_Å": "Hf 0.000 0.000 0.000; C -1.737 0.394 2.760; O -1.031 0.368 1.570; H -2.682 -0.152 2.665; H -1.157 -0.064 3.569; H -1.969 1.424 3.051; C -1.664 -1.938 -2.035; O -1.153 -1.082 -1.074; H -2.679 -1.639 -2.315; H -1.042 -1.931 -2.936; H -1.704 -2.965 -1.658; C 2.734 -1.616 0.691; O 1.547 -0.898 0.667; H 3.244 -1.558 -0.276; H 2.543 -2.670 0.916; H 3.405 -1.220 1.460; C -0.141 3.282 -0.057; O 0.211 2.001 -0.517; H 0.756 3.873 0.143; H -0.746 3.801 -0.806; H -0.721 3.198 0.865; S 1.560 0.516 -2.368; H 0.912 1.675 -1.540; H 0.522 0.426 -3.213"}}, "rates": {"method": "Transition-state theory for this one path, with no tunnelling or recrossing, for a free precursor molecule in 100 Pa of the co-reactant. It's capped where the step or its reverse would outrun the collisions of hard spheres 5 Å across. Where the two bind by over about 90 kJ/mol, most of the precursor can be held as their complex, and reacts more slowly than this. It's the forward rate alone, in the high-pressure limit, so a small molecule at a reactor's pressure can be far slower, and a surface far faster. The rates aren't checked against measurements, and an error of 10 kJ/mol changes one 8-fold at 300 °C. The methods share their entropies, whose error can be tenfold too, and isn't in the spread.", "200 °C": {"log10_of_the_rate_per_s": {"ωB97M-V": 1.0, "PBE0-D3(BJ)": 2.3, "r²SCAN-D4": 2.7, "ωB97M(2)": 1.2, "CCSD(T)": 0.8}, "spread_across_methods_in_powers_of_ten": 1.9, "in_ωB97M-V": {"set_by": "the saddle", "ΔH_kJ_per_mol": 15, "log10_of_the_prefactor_of_exp(−ΔH/RT)_per_s": 2.7}}, "300 °C": {"log10_of_the_rate_per_s": {"ωB97M-V": 1.4, "PBE0-D3(BJ)": 2.5, "r²SCAN-D4": 2.8, "ωB97M(2)": 1.5, "CCSD(T)": 1.3}, "spread_across_methods_in_powers_of_ten": 1.6, "in_ωB97M-V": {"set_by": "the saddle", "ΔH_kJ_per_mol": 16, "log10_of_the_prefactor_of_exp(−ΔH/RT)_per_s": 2.9}}, "400 °C": {"log10_of_the_rate_per_s": {"ωB97M-V": 1.7, "PBE0-D3(BJ)": 2.6, "r²SCAN-D4": 2.9, "ωB97M(2)": 1.8, "CCSD(T)": 1.6}, "spread_across_methods_in_powers_of_ten": 1.3, "in_ωB97M-V": {"set_by": "the saddle", "ΔH_kJ_per_mol": 17, "log10_of_the_prefactor_of_exp(−ΔH/RT)_per_s": 3.0}}}, "species": [{"species": "Hf(OMe)4", "name": "tetramethoxohafnium", "formula": "C4H12HfO4", "spin": "singlet", "starts_relaxed": {"by the learned potential": 32, "by DFT, until clearly higher": 1}, "in_PBE0-D3(BJ)": {"bonds_to_the_centre": [{"ligand": "OMe", "count": 4, "distances_Å": {"Hf–O": 1.915}, "bond_order": 0.96, "relaxed_force_constant_N_per_m": 408, "ligand's_intrinsic_charge_e": -0.39}], "angles_degrees": {"O–Hf–O": [109, 110]}, "centre's_charge_e": {"intrinsic": 1.58, "Bader": 2.69}, "dipole_moment_D": 0.06, "highest_filled_level_eV": -7.51, "orbital_gap_eV": 7.24, "zero_point_energy_kJ_per_mol": 433.2, "entropy_at_298_K_J_per_mol_K": 530, "strongest_harmonic_infrared_bands_[cm⁻¹,km/mol]": [[210, 117], [489, 280], [1229, 2054], [3002, 508], [3067, 325]], "atoms_Å": "Hf 0.000 0.000 0.000; C -1.729 -0.359 2.786; O -1.004 -0.218 1.616; H -2.666 -0.895 2.602; H -1.158 -0.920 3.533; H -1.976 0.620 3.212; C -1.537 -1.519 -2.493; O -0.899 -0.893 -1.437; H -1.780 -0.801 -3.283; H -0.901 -2.298 -2.926; H -2.470 -1.989 -2.163; C 3.018 -1.276 0.395; O 1.749 -0.748 0.228; H 3.200 -2.086 -0.318; H 3.142 -1.680 1.406; H 3.783 -0.508 0.240; C 0.259 3.214 -0.699; O 0.148 1.866 -0.403; H 1.310 3.503 -0.807; H -0.257 3.451 -1.635; H -0.182 3.825 0.096"}}, {"species": "H2S", "name": "hydrogen sulfide", "formula": "H2S", "smiles": "S", "spin": "singlet"}, {"species": "Hf(OMe)3(SH)", "name": "trimethoxo(sulfanyl)hafnium", "formula": "C3H10HfO3S", "spin": "singlet", "starts_relaxed": {"by the learned potential": 32, "by DFT, until clearly higher": 1}, "in_PBE0-D3(BJ)": {"bonds_to_the_centre": [{"ligand": "OMe", "count": 3, "distances_Å": {"Hf–O": 1.902}, "bond_order": 1.01, "relaxed_force_constant_N_per_m": 426, "ligand's_intrinsic_charge_e": -0.36}, {"ligand": "SH", "count": 1, "distances_Å": {"Hf–S": 2.47}, "bond_order": 0.93, "relaxed_force_constant_N_per_m": 176, "ligand's_intrinsic_charge_e": -0.41}], "angles_degrees": {"O–Hf–O": [109, 112], "O–Hf–S": [105, 110]}, "centre's_charge_e": {"intrinsic": 1.47, "Bader": 2.58}, "dipole_moment_D": 3.29, "highest_filled_level_eV": -6.86, "orbital_gap_eV": 6.43, "zero_point_energy_kJ_per_mol": 348.7, "entropy_at_298_K_J_per_mol_K": 523, "strongest_harmonic_infrared_bands_[cm⁻¹,km/mol]": [[492, 83], [1223, 1316], [1269, 193], [3014, 332], [3083, 162]], "atoms_Å": "Hf 0.000 0.000 0.000; C 0.489 2.214 -2.381; O 0.306 1.264 -1.387; H 0.129 1.841 -3.345; H -0.055 3.133 -2.143; H 1.550 2.461 -2.482; C -1.308 1.479 2.620; O -0.679 0.825 1.569; H -0.704 1.397 3.529; H -1.442 2.540 2.392; H -2.289 1.039 2.818; C -2.063 -2.325 -1.074; O -1.168 -1.358 -0.640; H -2.336 -2.159 -2.120; H -1.618 -3.321 -0.988; H -2.977 -2.305 -0.472; S 2.147 -1.004 0.695; H 2.425 -1.435 -0.548"}}, {"species": "MeOH", "name": "methanol", "formula": "CH4O", "smiles": "CO", "spin": "singlet"}], "run_times": ["search over shapes, conformers and spins, with the learned potential OrbMol-v2, 4 runs (3 to 21 atoms): 13 to 111 s each on 4 vCPUs (AMD EPYC).", "PBE0-D3(BJ) relaxations and vibrations, in the DFT code, 2 runs (18 to 21 atoms): 184 to 400 s each on 8 vCPUs (AMD EPYC).", "single points in four functionals, with PBE0's charges and bond orders, in the DFT code, 2 runs (18 to 21 atoms): 114 to 148 s each on 8 vCPUs (AMD EPYC).", "PBE0-D3(BJ) relaxations and vibrations, in the DFT code, 2 runs (3 to 6 atoms): 8 to 16 s each on 4 vCPUs (AMD EPYC).", "single points in four functionals, with PBE0's charges and bond orders, in the DFT code, 2 runs (3 to 6 atoms): 10 to 20 s each on 4 vCPUs (AMD EPYC).", "PBE0 single points without and with spin–orbit coupling, in the DFT code, 3 runs (18 to 24 atoms): 9 to 24 s each on 8 vCPUs (AMD EPYC).", "CCSD(T) in a triple-zeta basis, and MP2 in a quadruple-zeta one, in the DFT code, 2 runs (18 to 21 atoms): 381 to 528 s each on 32 vCPUs (AMD EPYC).", "PBE0 single points without and with spin–orbit coupling, in the DFT code, 2 runs (3 to 6 atoms): 3 to 7 s each on 4 vCPUs (AMD EPYC).", "CCSD(T) in a triple-zeta basis, and MP2 in a quadruple-zeta one, in the DFT code, 2 runs (3 to 6 atoms): 5 to 7 s each on 4 vCPUs (AMD EPYC).", "search for the saddle point, with the learned potential OrbMol-v2 (24 atoms): 856 s on 4 vCPUs (AMD EPYC).", "PBE0-D3(BJ) saddle search and vibrations, in the DFT code (24 atoms): 215 s on 16 vCPUs (AMD EPYC).", "single points in four functionals, with PBE0's charges and bond orders, in the DFT code (24 atoms): 144 s on 16 vCPUs (AMD EPYC).", "CCSD(T) in a triple-zeta basis, and MP2 in a quadruple-zeta one, in the DFT code (24 atoms): 36 s on one H200."]}